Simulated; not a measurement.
{"formula": "CsPOS2", "space_group": "Immm", "property": "spin–orbit splittings at the band edges", "method": {"name": "r²SCAN with spin–orbit coupling", "program": "dft", "known_error": "In our tests on 11 semiconductors with no atom heavier than tellurium, r²SCAN's split-off energies were typically 5% under the measured ones (in Carrier and Wei, arXiv:cond-mat/0403409), while its gaps are usually too narrow, and its spin splittings have had only one test against measurement (Sakano et al., arXiv:1205.3005)."}, "notes": ["The bands, and so the gap, were made self-consistent with spin–orbit coupling, with no atom moved.", "The crystal has an inversion, which with time reversal keeps every level twofold, so no band's spins are split.", "The remaining notes are on the crystal's structure and ground state.", "The gap in r²SCAN+rVV10 is typically 20 to 30% too narrow, by our tests."], "values": {"r²SCAN_gap_without_the_coupling_eV": 3.42, "r²SCAN_gap_with_the_coupling_eV": 3.42, "valence_top_at": "Γ", "conduction_bottom_at": "Γ", "valence_spin_splitting_meV": 0, "valence_spin_splitting_coefficient_α_eV_Å": 0, "conduction_spin_splitting_meV": 0, "conduction_spin_splitting_coefficient_α_eV_Å": 0}, "structure": {"cell": {"a": 6.91, "b": 9.009, "c": 9.172}, "sites": [["Cs", "4i", 0, 0, 0.2522], ["P", "4g", 0, 0.3643, 0], ["O", "4j", 0.5, 0, 0.3765], ["S", "8n", 0.2434, 0.2539, 0]], "relaxed_in": "r²SCAN+rVV10", "starting_structure": "a calculated one, made by putting other elements into a structure from the Materials Project or the Crystallography Open Database and relaxing it with the learned potential PET-OMat"}, "ground_state": {"method": "r²SCAN+rVV10", "program": "dft", "energy_above_hull_meV_per_atom": 42, "magnetic_order": "none"}, "notes_on_the_results": {"notes": ["Without the coupling, neither edge is a threefold level that lies clear of the other bands, so no split-off energy is given."]}, "run_times": {"this_property": ["r²SCAN single point, 2 runs (10 atoms): 8 s (32 k-points) and 18 s (144 k-points) on 4 vCPUs (Intel Xeon).", "r²SCAN single point with band energies, 2 runs (10 atoms, 32 k-points): 7 s (bands at 4 k-points) and 19 s (bands at 52 k-points) on 4 vCPUs (Intel Xeon).", "r²SCAN+SOC single point with band energies (10 atoms, 32 k-points, with a search for the band edges over many further k-points): 16 s on 16 vCPUs (Intel Xeon).", "Together these used 7.7 vCPU-minutes."]}}